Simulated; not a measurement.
{"formula": "NiIr4CuGa2", "space_group": "P4/mmm", "property": "magnetocrystalline anisotropy and orbital moments", "method": {"name": "r²SCAN with spin–orbit coupling, in the projected form, by second variation, summed by tetrahedra", "program": "dft", "known_error": "On 20 ferromagnetic metals in our tests, given their measured structures and orders, it had the measured easy direction for 16 and the anisotropy constant within a factor of two for 10, but another order can reverse its sign. r²SCAN has no unique form for spins that can tilt. On 60 random magnets with small cells, in the DFT code but with smearing, older PAW data and coarser k-meshes, the spin–orbit part in its multicollinear form, which we trust less, differed from the projected form's by a median of 21%, and had the other sign for 6. In the projected form, second variation came within 10% of self-consistent runs for 56 of the 58 of those that had both."}, "notes": ["The anisotropy field is 2K/M, the magnetic hardness is √(K/μ₀M²), and the bound on the energy product is for a coercivity as large as that field.", "With so heavy an element, second variation can be a third off a self-consistent result.", "The anisotropy is for 0 K, and includes the dipolar energy. We haven't tested the orbital moments against measurements.", "The remaining notes are on the crystal's structure and ground state.", "r²SCAN can give a metal moments that are too large, or that the real one lacks, and can choose the wrong order."], "values": {"anisotropy_constant_MJ_per_m3": 0.86, "anisotropy_energy_meV_per_magnetic_atom": 0.57, "easy_axis": "c", "direction_is_clear_of_the_k_point_error": true, "anisotropy_field_T": 9.0, "magnetic_hardness_parameter": 4.31, "bound_on_the_energy_product_kJ_per_m3": 12, "spin_magnetisation_T": 0.24, "orbital_moments_μB": {"spins along c": {"Ni": 0.04, "Ir": 0.05, "Cu": -0.013}, "spins along a": {"Ni": 0.055, "Ir": 0.049, "Cu": -0.005}}}, "structure": {"cell": {"a": 4.216, "c": 5.97}, "sites": [["Ni", "1a", 0, 0, 0], ["Ir", "4i", 0, 0.5, 0.2472], ["Cu", "1d", 0.5, 0.5, 0.5], ["Ga", "1b", 0, 0, 0.5], ["Ga", "1c", 0.5, 0.5, 0]], "relaxed_in": "r²SCAN", "starting_structure": "a calculated one from the Open Quantum Materials Database"}, "ground_state": {"method": "r²SCAN", "program": "dft", "energy_above_hull_meV_per_atom": 46, "magnetic_order": "ferromagnetic"}, "notes_on_the_results": {"notes": ["Spin–orbit coupling is added to the collinear state by second variation. In r²SCAN the spin moments within atomic spheres are Ni 1.17, Ir 0.26, Cu 0.03 μB.", "The easy axis is c. Spins at right angles to it, along a, cost 0.57 meV per magnetic atom more, so K = 0.86 MJ/m³, to within about 0.11 from the k-points and how they are summed.", "In meV per magnetic atom, the energy along a less that along c is made of +0.67 from spin–orbit coupling in second variation with smearing, −0.10 from removing the smearing and +0.00 from the dipolar fields between the atoms (without a sample's shape). Half the change in each element's spin–orbit energy is Ni −0.02, Ir +1.22, Cu −0.15, Ga −0.01. That splits what two elements cause together equally between them, and would add up to the first part if second order were exact. Here the shares add up to +1.04, which is far from it, so they are at best a rough guide to which element causes the anisotropy.", "Orbital moments are means over a site's atoms, projected on orthogonalised (Löwdin) atomic orbitals, in second variation, and positive where parallel to the atom's spin.", "The dipolar part is summed over the spin density of the run without spin–orbit coupling. It leaves out each atom's field on itself, taking an atom to be all the points that lie nearest to it.", "In its projected form, r²SCAN sees the spin density only along the direction that is being tested, so a tilt of the spins away from that direction has no exchange field.", "By the DFT code's own check, second variation's spin–orbit part may be off even in sign, through terms of higher order in the coupling or too coarse a k-mesh.", "The finest k-mesh has 15,309 points. The directions' energies are summed on it by tetrahedra, which have no smearing but converge more slowly with the k-mesh. The density, the spin and orbital moments and the elements' shares have a Gaussian smearing of 0.1 eV. The PAW data and the cutoff, of 627 eV, are the defaults of the DFT code."]}, "run_times": {"this_property": ["r²SCAN single point (8 atoms, 567 k-points, spin-polarised): 45 s on 4 vCPUs (Intel Xeon).", "NumPy and SciPy, dipolar sum over the spin density: 7 s on 4 vCPUs (Intel Xeon).", "r²SCAN single point with force-theorem magnetic anisotropy, continued from the converged state, 2 runs (8 atoms, 567 k-points, spin-polarised): 7.6 min (4,536-point k-mesh for the non-self-consistent bands) and 18 min (15,309-point k-mesh for the non-self-consistent bands) on 4 vCPUs (Intel Xeon).", "Together these used 1.8 vCPU-hours."]}}